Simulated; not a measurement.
{"formula": "CaAu5Ge2", "space_group": "Immm", "property": "electric field gradients and quadrupole couplings", "method": {"name": "r²SCAN", "program": "dft", "known_error": "These runs use's own PAW data, which differ from the ground state's."}, "notes": ["The gradients are for atoms at rest. Vzz is the tensor's principal value of largest size. A coupling is the size of eQVzz/h, for the isotope's tabulated quadrupole moment Q (Stone, IAEA, INDC(NDS)-0833, 2021). A site's number counts its element's sites in the structure's order.", "Spin–orbit coupling is left out, which can move the gradients at and beside Au. In our tests it moved some heavy elements' by next to nothing, and Bi's in Bi₂Se₃ by over half."], "caution": "Some of these results are doubtful; see the notes after them.", "values": {"sites": {"Ca": {"Vzz_1e21_V_per_m2": 1.56, "asymmetry": 0.12, "isotope": "43Ca", "quadrupole_coupling_size_MHz": 1.54, "highest_NQR_line_MHz": 0.329}, "Au1": {"Vzz_1e21_V_per_m2": 17.0, "asymmetry": 0.66, "Vzz_axis": "along b", "isotope": "197Au", "quadrupole_coupling_size_MHz": 224, "highest_NQR_line_MHz": 120}, "Au2": {"Vzz_1e21_V_per_m2": -11.3, "asymmetry": 0.27, "Vzz_axis": "at 16° to its shortest bond (to Ge)", "isotope": "197Au", "quadrupole_coupling_size_MHz": 149, "highest_NQR_line_MHz": 75.4}, "Ge": {"Vzz_1e21_V_per_m2": 8.07, "asymmetry": 0.27, "isotope": "73Ge", "quadrupole_coupling_size_MHz": 38.2, "highest_NQR_line_MHz": 6.33}}}, "structure": {"cell": {"a": 4.275, "b": 7.26, "c": 10.308}, "sites": [["Ca", "2a", 0, 0, 0], ["Au", "2d", 0.5, 0, 0.5], ["Au", "8l", 0, 0.2012, 0.3628], ["Ge", "4j", 0.5, 0, 0.2514]], "relaxed_in": "r²SCAN", "starting_structure": "a calculated one from the Alexandria database"}, "ground_state": {"method": "r²SCAN", "program": "dft", "energy_above_hull_meV_per_atom": 66, "magnetic_order": "none"}, "notes_on_the_results": {"notes": ["By Löwdin's projections in the DFT code, Au1's d orbitals hold 9.68 electrons, and dxy + dx²−y² − (dxz + dyz)/2 − dz² is −0.09, with z along the axis of Vzz; Au2's d orbitals hold 9.67 electrons, and dxy + dx²−y² − (dxz + dyz)/2 − dz² is +0.07, with z along the axis of Vzz. These counts move charge from anions to cations, so they compare only between sites with like neighbours, and to about 0.03 electron. A positive imbalance makes Vzz more positive, but uneven p orbitals, which aren't counted, often outweigh it.", "The gradient at Au1 and Au2 is less sure than the known error says. Those of linear gold(I) were 11 to 38% too small, and those of square-planar gold(III) up to 1.9 mm/s off, most of all where the measured one is near zero.", "At Ca and Ge, a coarser mesh of k-points may change the gradient by up to a quarter, or by 0.04 × 10²¹ V/m² where it is small."]}, "run_times": {"this_property": ["r²SCAN single point with electric field gradients (8 atoms, 2,560 k-points): 87 s on 4 vCPUs (Intel Xeon).", "r²SCAN single point with electric field gradients on a coarser k-mesh as a check (8 atoms, 1,215 k-points): 1.7 min on 4 vCPUs (Intel Xeon).", "r²SCAN single point (8 atoms, 576 k-points): 30 s on 4 vCPUs (AMD EPYC).", "Together these used 15 vCPU-minutes."]}}